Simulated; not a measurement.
{"formula": "Ba3SrIr2O9", "space_group": "C2/c", "property": "phonon spectrum", "method": {"name": "harmonic phonons by finite displacements in r²SCAN", "program": "The DFT code for the forces and phonopy 4.13 for the interpolation, with our own scripts for the force constants and sums", "known_error": "In our tests on crystals that r²SCAN makes magnetic metals, the highest optical frequency at Γ, without any longitudinal shift, was typically 4% from the measured one and at worst 19% (12 crystals), but it gave a stable ferromagnet (hcp Co) a large imaginary mode in two programs."}, "notes": ["The force constants are from frozen waves at 6 distinct wavevectors, on a superlattice that is at least 11 Å across. The softest waves were calculated again with more k-points.", "The electrons are smeared by 0.15 eV, which weakens any anomaly that comes from the Fermi surface.", "The sums over the modes are given whether or not the crystal survives to each temperature, and leave out anharmonicity, thermal expansion, the electrons' part and the spins' part.", "The k-points can move a metal's low modes far: in our tests a denser mesh raised one by half in one metal, and made a large imaginary one real in another.", "The spectrum is that of this magnetic state, and weak moments that the real metal lacks could hide an instability.", "An instability that the Fermi surface causes between the calculated wavevectors could be missed, as could a weak one to a uniform strain.", "The Debye temperature is that of a Debye spectrum with the same mean frequency, and can lie far from the usual one, which rests on the sound waves.", "Wavevectors q are in the reciprocal axes of the conventional cell. After ≡ comes the shortest equivalent one.", "The values leave out spin–orbit coupling.", "The remaining notes are on the crystal's structure and ground state.", "The magnetic orders were compared without spin–orbit coupling, which is strong on Ir, and can change which is lowest.", "r²SCAN can choose the wrong magnetic order, or give one to a crystal that really has none."], "caution": "Some of these results are doubtful; see the notes after them.", "structure": {"cell": {"a": 6.029, "b": 10.322, "c": 14.891, "beta": 92.95}, "sites": [["Ba", "4e", 0, 0.0098, 0.25], ["Ba", "8f", 0.0076, 0.3331, 0.5899], ["Sr", "4a", 0, 0, 0], ["Ir", "8f", 0.0229, 0.336, 0.1663], ["O", "4e", 0, 0.4912, 0.25], ["O", "8f", 0.0444, 0.1817, 0.095], ["O", "8f", 0.1784, 0.4083, 0.4239], ["O", "8f", 0.2311, 0.0904, 0.8933], ["O", "8f", 0.2287, 0.2613, 0.2649]], "relaxed_in": "r²SCAN", "starting_structure": "a calculated one from the Materials Project"}, "values": {"has_imaginary_modes": false, "highest_frequency_cm-1": 767, "optical_frequencies_at_gamma_cm-1": [31, 37, 37, 46, 53, 54, 61, 66, 66, 70, 72, 77, 81, 84, 85, 87, 90, 91, 94, 98, 99, 100, 103, 108, 108, 111, 116, 136, 149, 165, 172, 180, 183, 184, 186, 188, 194, 202, 205, 210, 218, 229, 239, 255, 262, 273, 274, 282, 288, 294, 299, 302, 307, 309, 311, 320, 326, 328, 331, 342, 352, 357, 361, 366, 374, 377, 391, 412, 417, 543, 544, 563, 563, 570, 576, 582, 587, 592, 595, 610, 616, 616, 625, 634, 663, 760, 767], "frequencies_at_zone_boundary_cm-1": {"q = (0, 0, 1/2)": [17, 17, 25, 25, 45, 45, 47, 47, 61, 61, 68, 68, 70, 70, 78, 78, 82, 82, 86, 86, 90, 90, 98, 98, 101, 101, 105, 105, 114, 114, 143, 143, 172, 172, 182, 182, 188, 188, 192, 192, 197, 197, 214, 214, 234, 234, 259, 259, 275, 275, 284, 284, 296, 296, 305, 305, 310, 310, 322, 322, 329, 329, 349, 349, 360, 360, 370, 370, 383, 383, 414, 414, 543, 543, 563, 563, 575, 575, 584, 584, 590, 590, 614, 614, 621, 621, 650, 650, 764, 764], "q = (1/2, 1/2, 0)": [35, 48, 51, 54, 55, 56, 61, 62, 67, 68, 68, 72, 74, 74, 77, 79, 86, 86, 87, 91, 94, 95, 99, 103, 105, 108, 115, 116, 117, 137, 155, 160, 170, 175, 182, 187, 188, 191, 199, 208, 208, 212, 219, 220, 225, 242, 255, 256, 257, 274, 281, 290, 295, 298, 307, 308, 314, 321, 321, 327, 338, 339, 346, 354, 357, 370, 373, 375, 405, 407, 412, 415, 544, 545, 555, 560, 564, 576, 581, 593, 593, 611, 614, 616, 631, 640, 642, 656, 708, 730], "q = (1/2, 1/2, 1/2)": [40, 42, 50, 52, 56, 59, 60, 61, 64, 69, 71, 72, 76, 77, 79, 81, 81, 83, 87, 92, 93, 97, 98, 103, 105, 110, 114, 115, 128, 129, 155, 155, 172, 177, 185, 186, 188, 190, 204, 207, 210, 211, 217, 220, 234, 238, 252, 258, 263, 265, 285, 286, 297, 297, 307, 308, 311, 315, 320, 336, 337, 342, 353, 354, 360, 360, 367, 377, 405, 410, 413, 414, 544, 545, 558, 558, 568, 574, 583, 591, 603, 609, 616, 617, 620, 632, 650, 652, 720, 720], "q = (1, 0, 0) ≡ (0, 1, 0)": [44, 48, 50, 52, 57, 60, 61, 65, 66, 68, 72, 73, 75, 76, 79, 81, 81, 84, 87, 94, 95, 96, 103, 106, 113, 113, 114, 119, 120, 127, 166, 169, 178, 184, 185, 188, 189, 190, 194, 197, 204, 210, 215, 218, 238, 244, 246, 257, 280, 281, 284, 285, 294, 297, 298, 300, 312, 318, 323, 326, 337, 344, 344, 354, 354, 373, 375, 379, 386, 389, 414, 421, 541, 544, 563, 564, 564, 573, 581, 588, 591, 608, 610, 615, 631, 632, 644, 652, 711, 731], "q = (1, 0, 1/2) ≡ (0, 1, 1/2)": [45, 45, 54, 54, 57, 57, 62, 62, 68, 68, 74, 74, 75, 75, 78, 78, 83, 83, 87, 87, 101, 101, 102, 102, 113, 113, 118, 118, 122, 122, 169, 169, 180, 180, 187, 187, 189, 189, 200, 200, 201, 201, 217, 217, 242, 242, 251, 251, 281, 281, 285, 285, 295, 295, 298, 298, 316, 316, 322, 322, 338, 338, 355, 355, 365, 365, 371, 371, 390, 390, 419, 419, 542, 542, 563, 563, 568, 568, 588, 588, 603, 603, 612, 612, 625, 625, 649, 649, 722, 722]}, "dispersion_cm-1": {"(ζ, 0, 0)": {"ζ = 0": [0, 0, 0, 31, 37, 37, 46, 53, 54, 61, 66, 66, 70, 72, 77, 81, 84, 85, 87, 90, 91, 94, 98, 99, 100, 103, 107, 108, 111, 116, 136, 149, 165, 172, 180, 183, 184, 186, 188, 194, 202, 205, 210, 218, 229, 239, 255, 262, 273, 274, 282, 288, 294, 299, 302, 307, 309, 311, 320, 326, 328, 331, 342, 352, 357, 361, 366, 374, 377, 391, 412, 417, 543, 544, 563, 563, 570, 576, 582, 587, 592, 595, 610, 616, 616, 625, 634, 663, 760, 767], "ζ = 1/2*": [39, 47, 50, 50, 55, 58, 62, 65, 68, 69, 69, 71, 76, 77, 79, 80, 85, 86, 89, 91, 93, 94, 99, 103, 105, 108, 110, 113, 119, 135, 159, 160, 173, 174, 183, 184, 185, 190, 199, 204, 212, 215, 217, 221, 231, 240, 253, 254, 261, 275, 288, 288, 295, 300, 304, 306, 309, 319, 325, 330, 334, 334, 351, 353, 354, 370, 375, 378, 402, 409, 411, 414, 544, 546, 557, 557, 570, 571, 577, 588, 594, 618, 620, 622, 628, 631, 645, 650, 710, 730], "ζ = 1": [44, 48, 50, 52, 57, 60, 61, 65, 66, 68, 72, 73, 75, 76, 79, 81, 81, 84, 87, 94, 95, 96, 103, 106, 113, 113, 114, 119, 120, 127, 166, 169, 178, 184, 185, 188, 189, 190, 194, 197, 204, 210, 215, 218, 238, 244, 246, 257, 280, 281, 284, 285, 294, 297, 298, 300, 312, 318, 323, 326, 337, 344, 344, 354, 354, 373, 375, 379, 386, 389, 414, 421, 541, 544, 563, 564, 564, 573, 581, 588, 591, 608, 610, 615, 631, 632, 644, 652, 711, 731]}, "(0, ζ, 0)": {"ζ = 0": [0, 0, 0, 31, 37, 37, 46, 53, 54, 61, 66, 66, 70, 72, 77, 81, 84, 85, 87, 90, 91, 94, 98, 99, 100, 103, 107, 108, 111, 116, 136, 149, 165, 172, 180, 183, 184, 186, 188, 194, 202, 205, 210, 218, 229, 239, 255, 262, 273, 274, 282, 288, 294, 299, 302, 307, 309, 311, 320, 326, 328, 331, 342, 352, 357, 361, 366, 374, 377, 391, 412, 417, 543, 544, 563, 563, 570, 576, 582, 587, 592, 595, 610, 616, 616, 625, 634, 663, 760, 767], "ζ = 1/2*": [26, 34, 43, 46, 52, 56, 59, 61, 65, 66, 68, 73, 76, 78, 79, 80, 80, 86, 87, 89, 94, 96, 100, 102, 103, 105, 107, 112, 113, 117, 157, 167, 174, 177, 177, 183, 187, 192, 196, 199, 199, 204, 209, 213, 235, 240, 251, 258, 276, 281, 287, 294, 295, 296, 299, 304, 305, 316, 322, 325, 329, 333, 339, 357, 359, 366, 372, 378, 382, 387, 412, 419, 542, 544, 562, 564, 568, 578, 583, 586, 591, 601, 611, 613, 625, 628, 632, 656, 738, 752], "ζ = 1": [44, 48, 50, 52, 57, 60, 61, 65, 66, 68, 72, 73, 75, 76, 79, 81, 81, 84, 87, 94, 95, 96, 103, 106, 113, 113, 114, 119, 120, 127, 166, 169, 178, 184, 185, 188, 189, 190, 194, 197, 204, 210, 215, 218, 238, 244, 246, 257, 280, 281, 284, 285, 294, 297, 298, 300, 312, 318, 323, 326, 337, 344, 344, 354, 354, 373, 375, 379, 386, 389, 414, 421, 541, 544, 563, 564, 564, 573, 581, 588, 591, 608, 610, 615, 631, 632, 644, 652, 711, 731]}, "(0, 0, ζ)": {"ζ = 0": [0, 0, 0, 31, 37, 37, 46, 53, 54, 61, 66, 66, 70, 72, 77, 81, 84, 85, 87, 90, 91, 94, 98, 99, 100, 103, 107, 108, 111, 116, 136, 149, 165, 172, 180, 183, 184, 186, 188, 194, 202, 205, 210, 218, 229, 239, 255, 262, 273, 274, 282, 288, 294, 299, 302, 307, 309, 311, 320, 326, 328, 331, 342, 352, 357, 361, 366, 374, 377, 391, 412, 417, 543, 544, 563, 563, 570, 576, 582, 587, 592, 595, 610, 616, 616, 625, 634, 663, 760, 767], "ζ = 1/4*": [6, 13, 27, 27, 33, 40, 50, 50, 55, 64, 66, 67, 69, 72, 76, 81, 84, 84, 87, 90, 91, 91, 97, 99, 100, 102, 106, 106, 113, 115, 138, 148, 168, 172, 180, 182, 185, 187, 189, 194, 200, 202, 211, 217, 231, 237, 256, 261, 274, 275, 282, 287, 294, 298, 303, 307, 309, 310, 321, 324, 329, 330, 344, 354, 355, 362, 366, 375, 377, 389, 412, 416, 543, 544, 563, 563, 571, 577, 580, 587, 591, 592, 612, 616, 618, 624, 639, 659, 761, 766], "ζ = 1/2": [17, 17, 25, 25, 45, 45, 47, 47, 61, 61, 68, 68, 70, 70, 78, 78, 82, 82, 86, 86, 90, 90, 98, 98, 101, 101, 105, 105, 114, 114, 143, 143, 172, 172, 182, 182, 188, 188, 192, 192, 197, 197, 214, 214, 234, 234, 259, 259, 275, 275, 284, 284, 296, 296, 305, 305, 310, 310, 322, 322, 329, 329, 349, 349, 360, 360, 370, 370, 383, 383, 414, 414, 543, 543, 563, 563, 575, 575, 584, 584, 590, 590, 614, 614, 621, 621, 650, 650, 764, 764]}}, "density_of_states": {"bin_width_cm-1": 40, "percent_of_modes": [2, 15, 15, 2, 9, 7, 5, 9, 7, 5, 3, 0, 0, 3, 7, 6, 2, 0, 2, 0]}, "mean_frequency_cm-1": 278, "mean_frequency_by_element_cm-1": {"Ba": 79, "Sr": 178, "Ir": 199, "O": 374}, "debye_temperature_of_the_mean_frequency_K": 534, "widest_gap_cm-1": 120, "branch_groups": [{"branches": 72, "range_cm-1": [0, 421], "kinetic_energy_percent": {"O": 52, "Ba": 25, "Ir": 15}}, {"branches": 2, "range_cm-1": [541, 546], "kinetic_energy_percent": {"O": 93}}, {"branches": 14, "range_cm-1": [555, 663], "kinetic_energy_percent": {"O": 94}}, {"branches": 2, "range_cm-1": [702, 767], "kinetic_energy_percent": {"O": 95}}], "zero_point_energy_meV_per_atom": 51.8, "vibrational_free_energy_meV_per_atom": {"50 K": 51, "100 K": 48, "200 K": 32, "298 K": 8, "600 K": -104, "1000 K": -311}, "vibrational_entropy_J_per_K_mol_atoms": {"50 K": 3.7, "100 K": 9.6, "200 K": 19.7, "298 K": 27.4, "600 K": 43.1, "1000 K": 55.4}, "isochoric_heat_capacity_J_per_K_mol_atoms": {"50 K": 6.1, "100 K": 11.4, "200 K": 17.7, "298 K": 20.7, "600 K": 23.7, "1000 K": 24.5}, "isochoric_specific_heat_at_298_K_J_per_g_K": 0.302, "mean_on_site_force_constant_N_per_m": {"Ba": 61, "Sr": 180, "Ir": 726, "O": 163}, "rms_displacement_along_one_axis_at_298_K_Å": null, "rms_displacement_along_one_axis_at_0_K_Å": null, "rms_displacement_by_axis_at_298_K_Å": null}, "ground_state": {"method": "r²SCAN", "program": "dft", "energy_above_hull_meV_per_atom": 13, "magnetic_order": "antiferromagnetic"}, "notes_on_the_results": {"notes": ["No mode is imaginary at the wavevectors that were calculated. Between them the interpolation dips to 4i cm⁻¹ in a few modes, which is probably its own error.", "The zone's boundary is listed only where a wave doubles the cell. The softest mode there has 37% of its kinetic energy on Ba, 32% on Ir and 23% on O, and moves the atoms mostly along b. O moves furthest.", "The displacements are unsettled and may be far off, and the sums at 50 to 200 K are less sure than the rest, since they rest on the longest waves, which the interpolation makes too soft.", "It's calculated as a metal, without LO–TO splitting, so if the real crystal has a gap, the top of each band of modes may be too low.", "The forces are those of its calculated antiferromagnetic order at 0 K.", "The dispersion's lines are in the reciprocal axes of the conventional cell, and run from Γ up to the wave that doubles the primitive cell. A point with * is interpolated, which is least sure for the lowest branches, and can make a real mode imaginary. Here the interpolation may well make the lowest modes too soft.", "The remaining notes are on the crystal's structure and ground state.", "Without a U, the gap in r²SCAN of a compound with moments on an open d shell can be several times too narrow.", "By the formula's charges, its Ir has four 5d electrons, and in an octahedron spin–orbit coupling usually leaves such an ion with no moment (J = 0). So the real crystal may well have no moments on Ir, and no order of them. In our tests K₂OsBr₆ and Ba₂YIrO₆ kept their moments even with the coupling, though both are really non-magnetic (Warzanowski et al., doi:10.1103/PhysRevB.108.125120, 2023; and Hammerath et al., arXiv:1707.06027, 2017)."]}, "run_times": {"this_property": ["r²SCAN single point, 221 runs (spin-polarised): from 67 s (60 atoms, 48 k-points) to 6.5 min (120 atoms, 60 k-points) on 16 vCPUs, summing to 12 h.", "r²SCAN single point, 22 runs (120 atoms, 60 k-points, spin-polarised): 4.0 to 5.4 min each on 32 vCPUs (AMD EPYC), summing to 1.7 h.", "phonopy, phonon spectrum and thermal properties from given force constants (30 atoms): 3 s on 4 vCPUs (AMD EPYC).", "phonopy, phonon density of states from given force constants (30 atoms): 2 s on 4 vCPUs (AMD EPYC).", "phonopy, phonon dispersion from given force constants (30 atoms): 2 s on 4 vCPUs (AMD EPYC).", "Together these used 245 vCPU-hours."]}}